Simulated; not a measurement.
{"formula": "AmCm3V4O16", "space_group": "C222", "property": "orbital make-up of the electronic states", "method": {"name": "r²SCAN, with Löwdin's projections of the states", "program": "our DFT code", "known_error": "In our tests on 61 crystals, our DFT code and VASP agreed within 0.05 eV on a centre and 1 point on a share nine times in ten, but another choice of orbitals often changes a share by 10 to 60% of itself, and typically moves a centre by 0.1 eV, or by 0.3 for an early metal's d and 0.7 for a metal's p."}, "notes": ["Our DFT code projects the states on free atoms' orbitals, made orthogonal by Löwdin's method, and our own script averages over energy, so counts and shares are approximate.", "A shell's centre is the mean energy of the middle 80% of its filled states, over all its element's atoms, and its marks are the means around their 10% and 90% points. Its count includes its share of the bonds, so a formally empty shell has one too.", "What a shell has below the lowest energy that is counted, as in the 2s bands of N, O and F, is left out, so its count can be short.", "Energies are from the valence-band top, and states are counted down to −12 eV. A shell may have gaps between its marks, so its centre is a mean and needn't be a level. Weight in a distant band can pull a mark far out, and the centre too.", "In reality the 5f states of Am and Cm are much changed by spin–orbit coupling and by correlation, which are left out, so their figures are only a rough guide.", "The shares of the highest filled and the lowest empty state are means over any states that are degenerate with them. Those within 0.3 eV can differ, since a flatter band nearby can outweigh that state.", "The rest of the states lies in shells that aren't named, such as most elements' outer s, or in no orbital, as between the atoms. Most metals' empty p shells aren't projected on, so their neighbours' counts and shares take in part of that weight.", "The d shells of Am and Cm are wide enough to take in part of the neighbours' states, so their weight in the filled states can be too high.", "The remaining notes are on the crystal's structure and ground state.", "Nearly all the compounds of Am and Cm from which the hull is built are copies of like elements' compounds, so a missing competing phase is likelier than usual.", "A partly filled 5f shell has several states in r²SCAN, and a calculation can end in one that is up to 0.1 eV per atom above the lowest, with another gap and another ranking of the magnetic orders. In our tests against measurement, r²SCAN bound trivalent americium too weakly, by about 0.8 eV for each Am atom, and tetravalent by 0.4. So it can make americium divalent where it really isn't.", "The ground state's moments on americium are the spins alone, without the orbital moments that spin–orbit coupling brings. In trivalent americium, the usual kind, the orbital moment cancels the spin, so americium may really have no moment.", "r²SCAN puts the filled 5f levels of americium too high and the empty ones too low, so the real gap may be much wider than r²SCAN's, as it was by 1.5 to 2 eV in our tests of three dioxides.", "With spin–orbit coupling a gap in r²SCAN is usually too narrow, so it needn't be nearer the real one than the gap without.", "r²SCAN can choose the wrong magnetic order, or give one to a crystal that really has none."], "structure": {"cell": {"a": 6.415, "b": 10.354, "c": 10.305}, "sites": [["Am", "2a", 0, 0, 0], ["Cm", "2c", 0.5, 0, 0.5], ["Cm", "4k", 0.25, 0.25, 0.2502], ["V", "2b", 0, 0.5, 0], ["V", "2d", 0, 0, 0.5], ["V", "4k", 0.25, 0.25, 0.7503], ["O", "8l", 0.0795, 0.1605, 0.8412], ["O", "8l", 0.0815, 0.3407, 0.6595], ["O", "8l", 0.1691, 0.4104, 0.0915], ["O", "8l", 0.1692, 0.0904, 0.4093]], "relaxed_in": "r²SCAN", "starting_structure": "a guess, made by putting other elements into another crystal's structure, with its cell estimated from like compounds, by learned potentials and a fit to DFT's volumes"}, "values": {"filled_shells": {"Am 6d": {"electrons_per_atom": 1.1, "centre_eV": -4.6, "lower_mark_eV": -5.7, "upper_mark_eV": -3.0}, "Am 5f": {"electrons_per_atom": 6.1, "centre_eV": -0.58, "lower_mark_eV": -2.4, "upper_mark_eV": -0.1}, "Cm 6d": {"electrons_per_atom": 1.1, "centre_eV": -4.54, "lower_mark_eV": -5.7, "upper_mark_eV": -2.9}, "Cm 5f": {"electrons_per_atom": 7.1, "centre_eV": -1.76, "lower_mark_eV": -3.3, "upper_mark_eV": -1.4}, "V 3d": {"electrons_per_atom": 2.9, "centre_eV": -4.95, "lower_mark_eV": -5.8, "upper_mark_eV": -3.7}, "O 2p": {"electrons_per_atom": 4.8, "centre_eV": -3.96, "lower_mark_eV": -5.5, "upper_mark_eV": -2.4}}, "shares_within_0.3_eV_of_the_valence_band_top_percent": {"Am 5f": 90, "O 2p": 7, "V 3d": 2, "the rest": 1}, "shares_within_0.3_eV_of_the_conduction_band_bottom_percent": {"Am 5f": 89, "O 2p": 5, "V 3d": 3, "Am 6d": 1, "the rest": 2}, "shares_of_the_highest_filled_state_percent": {"Am 5f": 87, "O 2p": 9, "V 3d": 1, "Am 6d": 1, "the rest": 2}, "shares_of_the_lowest_empty_state_percent": {"Am 5f": 90, "O 2p": 4, "V 3d": 3, "Am 6d": 1, "the rest": 2}, "other_spins_edge_below_the_valence_band_top_eV": 1.31, "other_spins_edge_above_the_conduction_band_bottom_eV": 0.71, "top_and_bottom_have_opposite_spins": false}, "ground_state": {"method": "r²SCAN", "program": "our DFT code", "energy_above_hull_meV_per_atom": 0, "magnetic_order": "ferrimagnetic"}, "run_times": {"this_property": ["Our DFT code, r²SCAN single point with density of states (24 atoms, 108 k-points, 600-point k-mesh for the density of states, spin-polarised): 4.7 min on 16 vCPUs (Intel Xeon)."]}}